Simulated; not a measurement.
{"formula": "TiNbNi2", "space_group": "P4/mmm", "property": "electric field gradients and quadrupole couplings", "method": {"name": "r²SCAN", "program": "our DFT code", "known_error": "In our tests on 74 crystals, 83 quadrupole couplings of various elements lay typically 10% from the measured ones, and within 25% four times in five, though small ones can be far off."}, "notes": ["The gradients are for atoms at rest. Vzz is the tensor's principal value of largest size. A coupling is the size of eQVzz/h, for the isotope's tabulated quadrupole moment Q (Stone, IAEA, INDC(NDS)-0833, 2021).", "The gradient at Ni is less sure than the known error says. In our repeats of gradients over 0.3 × 10²¹ V/m² that passed our other checks, our DFT code's and VASP's sizes differed by over a quarter at 17 of 48 sites of Ni and 12 of 44 of Ir, against 4% of all others."], "caution": "Some of these results are doubtful; see the notes after them.", "structure": {"cell": {"a": 2.917, "c": 6.457}, "sites": [["Ti", "1a", 0, 0, 0], ["Nb", "1b", 0, 0, 0.5], ["Ni", "2h", 0.5, 0.5, 0.2149]], "relaxed_in": "r²SCAN", "starting_structure": "a calculated one from the Alexandria database"}, "values": {"sites": {"Ti": {"Vzz_1e21_V_per_m2": 1.51, "asymmetry": 0.0, "isotope": "49Ti", "quadrupole_coupling_size_MHz": 9.03, "highest_NQR_line_MHz": 1.94}, "Nb": {"Vzz_1e21_V_per_m2": -0.98, "asymmetry": 0.0, "Vzz_axis": "along c", "isotope": "93Nb", "quadrupole_coupling_size_MHz": 7.6, "highest_NQR_line_MHz": 1.27}, "Ni": {"Vzz_1e21_V_per_m2": -1.95, "asymmetry": 0.0, "isotope": "61Ni", "quadrupole_coupling_size_MHz": 7.64, "highest_NQR_line_MHz": 3.82}}}, "ground_state": {"method": "r²SCAN", "program": "our DFT code", "energy_above_hull_meV_per_atom": 90, "magnetic_order": "none"}, "notes_on_the_results": {"notes": ["By Löwdin's projections, Nb's d orbitals hold 4.42 electrons, and dxy + dx²−y² − (dxz + dyz)/2 − dz² is +0.14, with z along the axis of Vzz. These counts move charge from anions to cations, so they compare only between sites with like neighbours, and to about 0.03 electron. A positive imbalance makes Vzz more positive, but uneven p orbitals, which aren't counted, often outweigh it.", "At Ti and Ni, a coarser mesh of k-points may change the gradient by up to a quarter, or by 0.04 × 10²¹ V/m² where it is small."]}, "run_times": {"this_property": ["Our DFT code, r²SCAN single point with electric field gradients (4 atoms, 17,496 k-points): 13 s on 16 vCPUs (AMD EPYC).", "Our DFT code, r²SCAN single point with electric field gradients (4 atoms, 7,056 k-points): 44 s on 4 vCPUs (Intel Xeon).", "Our DFT code, r²SCAN single point (4 atoms, 3,584 k-points): 37 s on 4 vCPUs (Intel Xeon).", "Together these used 8.9 vCPU-minutes."]}}